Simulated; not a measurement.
{"material": "WSTe on ZrS₂", "family": "stacked monolayers of transition-metal dichalcogenides", "design": {"first": "ZrS2", "second": "WSTe"}, "what": "The band offsets of one monolayer on another. The barrier for an electron is the second sheet's conduction edge less the first's, and for a hole the first's valence edge less the second's. Where a sheet's two faces are of different elements, the one named last faces the other sheet. A polar sheet's free structure may be given either way up. No sheet's stability was tested. Structures are Cartesian, in Å.", "method": "Each free sheet is relaxed in r²SCAN+rVV10 within its structure type, after a rough relaxation in PBEsol. Its band edges against the vacuum are HSE06's, with r²SCAN's shift by spin–orbit coupling. A slightly strained common cell, relaxed in r²SCAN+rVV10, adds the dipole that joining makes. It stands for a twisted or incommensurate stack, on which the spacing and binding depend. The sheets' mixing of states and screening of each other are left out, as are excitons, and an alloy is one ordered cell. All is in VASP, without spin polarisation.", "check_against_measurements": {"summary": "Five measured barriers for electrons, all between dichalcogenides of Mo, W or Pt, were missed by 0.07 eV on average, and the difference between two that share a sheet by 0.13 eV, against 0.29 for predicting no change. Three are differences of excitons' energies that neglect their binding, so are probably too small (Baranowski 2017, Catanzaro 2023, Zhao 2024), one is converted from a valence offset (Li 2021, with Goryca 2019's gaps), and the only one from tunnelling spectra was missed by 0.26 eV (Zhang 2025). No polar sheet, no sheet of Zr, Hf or Pd, and no gap or binding energy was checked.", "properties": {"barrier for electrons": {"bar": "missed, with only five measured junctions and four independent changes, where it asks for six of each (their error in a change was 0.13 eV, against 0.29 for predicting none)", "least_change_taken_as_resolved": "0.3 eV"}}, "failed": {"barrier for holes": "an error in a change of 1.12 eV, against a bar of 0.35 and 1.07 for predicting no change, mostly through three doubtful measurements among nine"}}, "caution": "Some of these results are doubtful; see the notes after them.", "first": {"name": "ZrS2", "formula": "ZrS2", "structure_type": "octahedra, like CdI₂", "edges_against_the_facing_vacuum_eV": {"r2SCAN": {"valence": -6.782, "conduction": -5.244}, "HSE06": {"valence": -7.099, "conduction": -5.074}, "HSE06_with_spin_orbit_shift": {"valence": -7.056, "conduction": -5.076}}, "edges_in_this_cell's_zone": ["Γ", "M"], "gap_eV": 1.981, "least_direct_gap_eV": 2.562, "vacuum_rise_from_far_to_facing_side_eV": -0.0, "before_relaxing": {"symbols": ["S", "Zr", "S"], "cell": [[3.6751, 0.0, 0.0], [-1.83755, 3.18273, 0.0], [0.0, 0.0, 16.900193]], "positions": [[-0.0, 2.12182, 7.0], [0.0, 0.0, 8.450097], [1.83755, 1.06091, 9.900193]]}, "relaxed": {"symbols": ["S", "Zr", "S"], "cell": [[3.678316, 0.0, 0.0], [-1.839158, 3.185515, 0.0], [0.0, 0.0, 16.88292]], "positions": [[-0.0, 2.123677, 7.0], [-0.0, 0.0, 8.44146], [1.839158, 1.061838, 9.88292]]}}, "second": {"name": "WSTe", "formula": "WTeS", "structure_type": "trigonal prisms, like MoS₂", "edges_against_the_facing_vacuum_eV": {"r2SCAN": {"valence": -4.419, "conduction": -3.064}, "HSE06": {"valence": -4.64, "conduction": -2.903}, "HSE06_with_spin_orbit_shift": {"valence": -4.597, "conduction": -2.948}}, "edges_in_this_cell's_zone": ["0.06 Å⁻¹ from Γ", "K"], "gap_eV": 1.649, "least_direct_gap_eV": 1.746, "vacuum_rise_from_far_to_facing_side_eV": -1.481, "before_relaxing": {"symbols": ["S", "W", "Te"], "cell": [[3.1702, 0.0, 0.0], [-1.5851, 2.745474, 0.0], [0.0, 0.0, 17.635568]], "positions": [[0.0, 1.830316, 7.0], [0.0, 0.0, 8.583144], [0.0, 1.830316, 10.635568]]}, "relaxed": {"symbols": ["S", "W", "Te"], "cell": [[3.349885, 0.0, 0.0], [-1.674943, 2.901086, 0.0], [0.0, 0.0, 17.371237]], "positions": [[-0.0, 1.934057, 7.0], [-0.0, 0.0, 8.476005], [-0.0, 1.934057, 10.371237]]}}, "alignment": "type III by the free sheets, with the conduction edge of ZrS₂ 0.48 eV below the valence edge of WSTe. The dipole would part those edges by 0.20 eV, but it includes electrons that cross between the sheets, which can't open a gap", "barriers_from_first_into_second_eV": {"electron": 1.446, "hole": -1.777}, "stack": {"principal_strains": [[0.0165, 0.0165], [-0.0157, -0.0157]], "spacing_A": 3.582, "rigid_binding_meV_per_A2": 16.89, "rise_of_second_sheet_by_the_dipole_eV": -0.683, "before_relaxing": {"symbols": ["S", "Zr", "S", "S", "Zr", "S", "S", "Zr", "S", "S", "Zr", "S", "S", "Zr", "S", "S", "Zr", "S", "S", "Zr", "S", "S", "W", "Te", "S", "W", "Te", "S", "W", "Te", "S", "W", "Te", "S", "W", "Te", "S", "W", "Te", "S", "W", "Te", "S", "W", "Te", "S", "W", "Te"], "cell": [[9.892059, 0.0, 0.0], [-4.94603, 8.566773, 0.0], [0.0, 0.0, 23.746157]], "positions": [[4.239453, 0.815883, 7.0], [6.359181, 1.223825, 8.44146], [4.94603, 2.855591, 9.88292], [3.532878, 4.487357, 7.0], [5.652605, 4.895299, 8.44146], [4.239454, 6.527066, 9.88292], [0.706575, 2.039708, 7.0], [2.826302, 2.44765, 8.44146], [1.413151, 4.079416, 9.88292], [2.826302, 8.158832, 7.0], [0.0, 0.0, 8.44146], [8.478908, 1.631766, 9.88292], [-1e-06, 5.711182, 7.0], [2.119727, 6.119124, 8.44146], [0.706576, 7.75089, 9.88292], [7.065756, 3.263533, 7.0], [-0.706576, 3.671474, 8.44146], [-2.119727, 5.303241, 9.88292], [-3.532879, 6.935007, 7.0], [-1.413152, 7.342949, 8.44146], [2.119727, 0.407942, 9.88292], [-1.338677, 4.929318, 16.746157], [-2.987353, 5.881182, 15.270152], [-1.338677, 4.929318, 13.37492], [1.958676, 4.929318, 16.746157], [0.31, 5.881182, 15.270152], [1.958676, 4.929318, 13.37492], [5.256029, 4.929318, 16.746157], [3.607353, 5.881182, 15.270152], [5.256029, 4.929318, 13.37492], [0.309999, 2.073727, 16.746157], [-1.338677, 3.025591, 15.270152], [0.309999, 2.073727, 13.37492], [3.607352, 2.073727, 16.746157], [1.958676, 3.025591, 15.270152], [3.607352, 2.073727, 13.37492], [6.904705, 2.073727, 16.746157], [5.256029, 3.025591, 15.270152], [6.904705, 2.073727, 13.37492], [-2.987354, 7.78491, 16.746157], [0.31, 0.17, 15.270152], [-2.987354, 7.78491, 13.37492], [0.309999, 7.78491, 16.746157], [3.607353, 0.17, 15.270152], [0.309999, 7.78491, 13.37492], [3.607352, 7.78491, 16.746157], [6.904706, 0.17, 15.270152], [3.607352, 7.78491, 13.37492]]}, "relaxed": {"symbols": ["S", "Zr", "S", "S", "Zr", "S", "S", "Zr", "S", "S", "Zr", "S", "S", "Zr", "S", "S", "Zr", "S", "S", "Zr", "S", "S", "W", "Te", "S", "W", "Te", "S", "W", "Te", "S", "W", "Te", "S", "W", "Te", "S", "W", "Te", "S", "W", "Te", "S", "W", "Te", "S", "W", "Te"], "cell": [[9.892059, 0.0, 0.0], [-4.94603, 8.566773, 0.0], [0.0, 0.0, 23.829958]], "positions": [[4.240216, 0.81731, 7.000493], [6.358678, 1.22278, 8.409489], [4.948855, 2.855941, 9.83793], [3.533525, 4.48585, 7.000093], [5.654731, 4.894652, 8.409408], [4.240098, 6.525367, 9.836056], [0.705276, 2.038649, 7.0], [2.824797, 2.448657, 8.410233], [1.409795, 4.07469, 9.831414], [2.829177, 8.157897, 7.000408], [0.000693, 0.000315, 8.414136], [8.480722, 1.630093, 9.837357], [-1.8e-05, 5.709536, 7.00007], [2.122903, 6.118653, 8.407883], [0.71067, 7.749567, 9.823201], [7.065085, 3.262677, 7.000085], [-0.706599, 3.668837, 8.409242], [-2.123772, 5.306701, 9.829402], [-3.532717, 6.936576, 7.000296], [-1.413618, 7.34309, 8.407419], [2.120275, 0.411646, 9.834267], [-1.339258, 4.927755, 16.82894], [-2.987848, 5.87916, 15.336753], [-1.333455, 4.927301, 13.419664], [1.960722, 4.929519, 16.828496], [0.310851, 5.881371, 15.342287], [1.961185, 4.934733, 13.417453], [5.255663, 4.929124, 16.82686], [3.609493, 5.883127, 15.335732], [5.257117, 4.928561, 13.409414], [0.310378, 2.07405, 16.826236], [-1.338726, 3.023981, 15.335296], [0.312015, 2.074425, 13.4097], [3.606938, 2.075345, 16.827041], [1.958916, 3.026713, 15.334877], [3.604413, 2.072336, 13.411272], [6.903942, 2.075473, 16.826853], [5.254446, 3.026265, 15.333767], [6.901538, 2.074004, 13.410922], [-2.989244, 7.78449, 16.827655], [0.309399, 0.170696, 15.333773], [-2.987892, 7.778964, 13.414978], [0.309319, 7.78631, 16.829958], [3.604154, 0.171192, 15.338895], [0.305649, 7.784628, 13.425517], [3.607779, 7.786318, 16.826975], [6.904167, 0.172422, 15.337964], [3.604104, 7.788038, 13.412453]]}}, "notes_on_the_results": {"warnings": ["Whatever its alignment is said to be, the junction has next to no gap, by HSE06's or r²SCAN's edges or at the k-points of the strained stack. Electrons can then cross between the sheets, which the stack's coarse k-mesh counts badly, so the dipole, the barriers and the type of alignment are unreliable."]}, "run_times": ["r²SCAN+rVV10 relaxation of a free sheet in VASP, on 9×9 k-points (3 atoms): 298 s on 16 vCPUs (Intel Xeon).", "r²SCAN and HSE06 bands of a free sheet in VASP, on 12×12 k-points (3 atoms): 104 s on 16 vCPUs (Intel Xeon).", "r²SCAN bands of a free sheet with spin–orbit coupling in VASP, on 24×24 k-points (3 atoms): 201 s on 16 vCPUs (AMD EPYC).", "r²SCAN+rVV10 relaxation of a free sheet in VASP, on 10×10 k-points (3 atoms): 247 s on 16 vCPUs (Intel Xeon).", "r²SCAN and HSE06 bands of a free sheet in VASP, on 18×18 k-points (3 atoms): 421 s on 16 vCPUs (AMD EPYC).", "r²SCAN bands of a free sheet with spin–orbit coupling in VASP, on 36×36 k-points (3 atoms): 406 s on 16 vCPUs (Intel Xeon).", "r²SCAN+rVV10 search for the stack's spacing in VASP, on 3×3 k-points (48 atoms): 2,549 s on 16 vCPUs (Intel Xeon).", "r²SCAN+rVV10 relaxation of the stack in VASP, on 3×3 k-points (48 atoms): 2,428 s on 16 vCPUs (Intel Xeon).", "r²SCAN+rVV10 energy and dipole of the stack in VASP, on 3×3 k-points (48 atoms): 1,417 s on 16 vCPUs (AMD EPYC).", "r²SCAN+rVV10 energy and dipole of the stack's lower sheet in VASP, on 3×3 k-points (21 atoms): 628 s on 16 vCPUs (AMD EPYC).", "r²SCAN+rVV10 energy and dipole of the stack's upper sheet in VASP, on 3×3 k-points (27 atoms): 564 s on 16 vCPUs (Intel Xeon)."]}